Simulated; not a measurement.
{"material": "amorphous SiO₂/largely crystalline HfO₂ with an oxide layer of 50% Al and 50% La", "family": "dipole layers between amorphous silica and largely crystalline hafnia", "design": {"dopant": "Al", "codopant": "La", "share": 50}, "added_cations_1e14_per_cm2": {"Al": 3.63, "La": 3.63}, "method": "Learned potentials made this structure. NEP89 quenched the two films, and PET-MAD relaxed them, and then, with every mass set to 25 u, melted the middle of the stack at 5000 K, held it at 3200 K for 4.5 ps, cooled it to 1400 K in 9 ps and then to 100 K, and relaxed it. r²SCAN at 500 eV (PAW, Γ point, dipole correction) then relaxed it for up to 12 steps, towards 0.12 eV/Å. Atoms tagged 0 stayed where the potentials put them, and those tagged 2 moved as one body. The undoped stacks' and crystalline oxides' values were calculated beforehand in the DFT code, with the same PAW files. A threshold shift is the vacuum step of a blank, which is the same stack with a layer of HfO₂, less this stack's.", "check_against_measurements": "This method missed its check: for six elements, differences between mean shifts were 0.32 V off, where 0.25 was allowed and predicting no change gives 0.44. That supports a large change's direction, and not its size. The other quantities are unchecked. Measured with Al alone, in other stacks: +40 mV for each 10¹⁴/cm² (Suarez-Segovia et al., IEEE Electron Device Letters), and +0.12 V for 0.56 nm of its oxide (Zheng et al., IEEE Transactions on Electron Devices, 2022).", "limits": "There is no silicon channel, gate metal or fixed charge, and the layer was put at the interface by hand. The potentials have no explicit long-range electrostatics. PET-MAD's energies favour large dipoles more than r²SCAN's do, so it probably exaggerates differences between layers. The slab's free faces can set its gap. The melt's height is fixed by an assumed volume for each oxide, which the added thickness mostly repeats.", "note": "This is one small glass. Its step scatters from glass to glass by 0.6 to 1.2 V, depending on the layer, so only the mean of many is a prediction. A state's shares are as the DFT code divides it among the atoms, and another division would give other shares.", "zero_of_the_shifts": "The blank only adds HfO₂ to HfO₂, which should shift nothing, yet its vacuum step lies 0.26 ± 0.05 V from that of the stack with no layer, for an unknown cause. So the zero of these shifts is unsure by about that much, and those from the blank were mostly more negative than the measured ones.", "threshold_shift_of_all_cells_V": {"mean": -0.405, "standard_error": 0.08, "cells": 128, "mean_from_the_stack_with_no_layer": -0.14}, "r2SCAN": {"vacuum_step_hafnia_less_silica_eV": -1.026, "slab_gap_eV": 4.119, "highest_filled_state_shares": {"O": 0.95, "Si": 0.0, "Hf": 0.02, "Al": 0.01, "La": 0.01}, "lowest_empty_state_shares": {"O": 0.4, "Si": 0.0, "Hf": 0.6, "Al": 0.0, "La": 0.0}, "threshold_shift_V": -0.397, "largest_force_left_eV_per_angstrom": 0.113, "dopants": {"Al": {"effective_coordination_number": 4.01, "oxygen_bond_angstrom": 1.784, "share_of_its_oxygens_on_Si": 0.33, "share_of_its_oxygens_on_Hf": 0.53}, "La": {"effective_coordination_number": 4.99, "oxygen_bond_angstrom": 2.423, "share_of_its_oxygens_on_Si": 0.35, "share_of_its_oxygens_on_Hf": 0.53}}, "Si_O_Si_bridges": 43, "oxygens_on_one_Si": 10, "O_O_bonds": 0}, "structure_from_the_learned_potentials": {"cell_angstrom": [10.5, 10.5, 29.0], "elements": "O O Si O O O O O O Si Si O Si Si Si O O O Si O O O Si O O O Si Si O O Si O O O Si O Si O O Si O O O O O Si O Si O Si Si O O Si Si Si O O O O O Si O O O O Si Si O O O O Hf Hf O Hf O O Hf O Hf O O Hf Hf O Hf O Hf O O O O O O Hf O O O O O Hf O Hf O O Hf Hf O O Hf O O O O O O O O O Hf O O O O Hf O O Hf Hf Hf O O Hf O Hf Hf O O O O O Hf O Al La O O La O O O Al O O La O La Al Al O O O O", "tags": "10000100011111010100010000011110100100011101110110011100100100010010101011121212111122212122221111112211112121212221212212112212111122222222112211111111111111111111", "positions_angstrom": [[5.167, 4.448, 10.203], [2.27, 1.735, 8.434], [4.449, 5.534, 6.236], [8.019, 7.15, 5.244], [8.524, 3.012, 6.468], [7.732, 4.164, 13.777], [5.318, 6.712, 5.496], [0.569, 9.319, 8.684], [6.514, 10.289, 7.734], [3.064, 0.82, 9.487], [3.989, 7.262, 13.005], [6.054, 8.628, 9.952], [10.49, 2.031, 12.719], [3.604, 1.714, 11.602], [6.81, 8.898, 8.552], [6.36, 2.542, 12.24], [5.598, 1.404, 5.871], [8.358, 9.048, 9.172], [6.651, 0.181, 6.136], [6.735, 7.722, 7.442], [9.37, 0.597, 7.888], [3.476, 9.626, 16.105], [8.494, 4.187, 7.581], [1.124, 5.967, 8.359], [9.398, 8.479, 6.935], [2.342, 7.92, 7.213], [1.857, 1.486, 6.846], [9.768, 3.701, 10.292], [4.391, 1.497, 10.155], [8.342, 9.728, 14.59], [7.842, 3.197, 12.505], [7.057, 4.287, 8.281], [7.82, 8.382, 12.158], [2.818, 5.676, 6.142], [5.484, 4.293, 8.626], [3.969, 5.786, 12.232], [4.62, 2.615, 6.369], [8.17, 0.663, 5.699], [8.886, 5.684, 7.165], [6.39, 8.854, 11.554], [2.646, 8.103, 13.098], [6.376, 1.068, 14.378], [1.88, 10.378, 6.614], [5.189, 8.115, 12.319], [8.333, 3.82, 11.075], [1.33, 5.849, 9.941], [4.791, 5.529, 7.832], [3.827, 4.654, 11.1], [6.38, 10.443, 11.836], [1.972, 9.331, 7.848], [1.638, 6.504, 6.893], [0.028, 5.104, 10.54], [10.069, 8.243, 13.531], [8.457, 8.367, 13.709], [9.27, 1.555, 6.564], [6.573, 7.714, 5.822], [1.578, 7.269, 10.567], [0.367, 1.914, 6.287], [4.869, 4.063, 5.637], [0.079, 2.511, 11.089], [4.868, 2.918, 7.97], [9.285, 6.987, 6.282], [3.149, 9.836, 8.84], [7.664, 7.175, 14.471], [9.59, 3.572, 8.609], [6.321, 9.27, 5.349], [5.95, 1.089, 12.865], [9.541, 9.507, 8.191], [2.335, 0.799, 10.999], [3.066, 2.214, 6.049], [2.608, 4.858, 10.102], [0.346, 6.641, 5.891], [4.746, 4.708, 19.57], [8.158, 4.442, 19.576], [8.682, 2.703, 18.835], [3.053, 0.698, 22.219], [3.16, 8.646, 19.05], [8.303, 9.79, 21.74], [4.705, 9.84, 19.645], [6.552, 7.385, 23.753], [10.118, 1.516, 17.986], [7.418, 2.563, 16.416], [1.195, 2.31, 16.517], [6.813, 1.591, 18.26], [10.053, 5.946, 22.23], [3.049, 4.572, 23.704], [8.306, 3.281, 23.326], [6.431, 0.229, 16.694], [4.804, 8.533, 23.324], [10.391, 8.259, 19.513], [1.304, 7.062, 21.938], [4.802, 1.816, 21.933], [4.803, 7.064, 21.935], [3.051, 9.822, 23.687], [0.614, 8.025, 16.684], [8.442, 9.429, 19.594], [0.685, 3.076, 13.716], [0.959, 2.718, 19.007], [8.418, 0.283, 18.218], [9.98, 4.511, 15.938], [10.051, 7.384, 23.753], [3.053, 5.945, 22.23], [10.119, 0.334, 20.047], [1.458, 4.574, 19.552], [3.318, 3.528, 18.785], [9.996, 5.41, 19.928], [6.552, 5.948, 22.227], [2.689, 1.882, 17.842], [10.057, 2.131, 23.747], [2.97, 0.507, 20.149], [8.303, 8.536, 23.325], [5.798, 7.856, 16.602], [8.308, 4.54, 21.747], [1.307, 1.816, 21.928], [1.298, 9.788, 21.74], [6.564, 0.535, 20.068], [6.555, 9.828, 23.696], [6.331, 8.555, 19.492], [4.808, 9.789, 21.741], [10.058, 4.574, 23.704], [10.14, 6.905, 17.963], [3.053, 2.128, 23.753], [4.766, 6.055, 18.166], [2.492, 4.563, 15.366], [4.799, 4.538, 21.748], [4.802, 3.281, 23.328], [6.256, 3.382, 19.129], [6.554, 4.575, 23.698], [1.411, 9.628, 19.639], [6.59, 7.033, 18.193], [8.025, 4.308, 15.763], [1.362, 5.843, 18.059], [8.302, 7.065, 21.936], [10.055, 0.697, 22.22], [6.553, 2.134, 23.749], [1.303, 8.532, 23.325], [6.553, 0.699, 22.222], [3.056, 7.382, 23.756], [10.052, 9.826, 23.695], [8.304, 1.816, 21.934], [1.28, 0.211, 17.946], [3.038, 5.667, 20.226], [1.306, 3.28, 23.326], [1.303, 4.536, 21.745], [7.726, 0.66, 15.502], [0.98, 8.977, 11.818], [3.942, 1.984, 16.148], [4.29, 1.075, 12.898], [3.158, 7.461, 16.818], [9.462, 0.972, 16.076], [8.39, 8.036, 18.094], [0.524, 0.535, 13.04], [6.123, 6.876, 15.201], [8.851, 1.987, 12.93], [4.507, 6.803, 14.483], [4.381, 3.856, 14.778], [8.172, 5.506, 17.81], [0.44, 9.941, 15.264], [0.94, 3.688, 15.365], [4.695, 0.345, 16.354], [6.191, 5.21, 15.788], [6.612, 5.782, 20.08], [4.611, 0.783, 18.21], [3.486, 3.289, 11.971]]}, "structure_after_r2SCAN": {"cell_angstrom": [10.5, 10.5, 29.0], "elements": "O O Si O O O O O O Si Si O Si Si Si O O O Si O O O Si O O O Si Si O O Si O O O Si O Si O O Si O O O O O Si O Si O Si Si O O Si Si Si O O O O O Si O O O O Si Si O O O O Hf Hf O Hf O O Hf O Hf O O Hf Hf O Hf O Hf O O O O O O Hf O O O O O Hf O Hf O O Hf Hf O O Hf O O O O O O O O O Hf O O O O Hf O O Hf Hf Hf O O Hf O Hf Hf O O O O O Hf O Al La O O La O O O Al O O La O La Al Al O O O O", "tags": "10000100011111010100010000011110100100011101110110011100100100010010101011121212111122212122221111112211112121212221212212112212111122222222112211111111111111111111", "positions_angstrom": [[5.152, 4.447, 10.196], [2.27, 1.735, 8.434], [4.449, 5.534, 6.236], [8.019, 7.15, 5.244], [8.524, 3.012, 6.468], [7.684, 4.052, 13.67], [5.318, 6.712, 5.496], [0.569, 9.319, 8.684], [6.514, 10.289, 7.734], [3.05, 0.815, 9.491], [3.783, 7.258, 12.902], [5.993, 8.545, 9.887], [10.463, 1.969, 12.632], [3.598, 1.711, 11.586], [6.81, 8.898, 8.552], [6.362, 2.493, 11.992], [5.598, 1.404, 5.871], [8.355, 9.054, 9.175], [6.651, 0.181, 6.136], [6.735, 7.722, 7.442], [9.37, 0.597, 7.888], [3.07, 9.418, 15.946], [8.494, 4.187, 7.581], [1.124, 5.967, 8.359], [9.398, 8.479, 6.935], [2.342, 7.92, 7.213], [1.857, 1.486, 6.846], [9.796, 3.719, 10.271], [4.378, 1.508, 10.139], [8.183, 9.45, 14.607], [7.819, 3.14, 12.368], [7.057, 4.287, 8.281], [7.596, 8.25, 12.141], [2.818, 5.676, 6.142], [5.484, 4.293, 8.626], [3.8, 5.847, 12.052], [4.62, 2.615, 6.369], [8.17, 0.663, 5.699], [8.886, 5.684, 7.165], [6.223, 8.797, 11.494], [2.428, 8.066, 13.107], [6.574, 1.076, 14.133], [1.88, 10.378, 6.614], [4.931, 8.197, 12.235], [8.351, 3.851, 11.004], [1.365, 5.815, 9.925], [4.791, 5.529, 7.832], [3.778, 4.629, 11.033], [6.291, 10.395, 11.662], [1.972, 9.331, 7.848], [1.638, 6.504, 6.893], [0.037, 5.133, 10.539], [9.897, 8.072, 13.39], [8.296, 8.153, 13.656], [9.27, 1.555, 6.564], [6.573, 7.714, 5.822], [1.697, 7.231, 10.519], [0.367, 1.914, 6.287], [4.869, 4.063, 5.637], [0.129, 2.527, 11.035], [4.868, 2.918, 7.97], [9.285, 6.987, 6.282], [3.149, 9.836, 8.84], [7.507, 6.928, 14.383], [9.59, 3.572, 8.609], [6.321, 9.27, 5.349], [5.99, 1.075, 12.696], [9.541, 9.507, 8.191], [2.327, 0.799, 11.0], [3.066, 2.214, 6.049], [2.566, 4.719, 10.008], [0.346, 6.641, 5.891], [4.432, 4.484, 19.375], [7.835, 4.195, 19.403], [8.369, 2.43, 18.79], [2.731, 0.441, 22.018], [2.833, 8.404, 18.862], [7.98, 9.533, 21.539], [4.378, 9.565, 19.458], [6.229, 7.128, 23.552], [9.803, 1.33, 17.842], [7.265, 2.409, 16.367], [0.951, 2.254, 16.46], [6.481, 1.367, 18.064], [9.73, 5.689, 22.029], [2.726, 4.315, 23.503], [7.984, 3.024, 23.126], [6.084, 0.101, 16.397], [4.482, 8.276, 23.123], [10.099, 8.006, 19.296], [0.982, 6.805, 21.737], [4.479, 1.56, 21.732], [4.481, 6.807, 21.734], [2.728, 9.565, 23.486], [0.345, 7.767, 16.489], [8.12, 9.227, 19.372], [0.608, 3.003, 13.686], [0.659, 2.448, 18.93], [8.092, 0.039, 17.934], [9.776, 4.493, 15.9], [9.729, 7.127, 23.552], [2.73, 5.688, 22.029], [9.773, 0.076, 19.841], [1.146, 4.331, 19.381], [3.0, 3.295, 18.634], [9.675, 5.161, 19.731], [6.23, 5.691, 22.026], [2.376, 1.629, 17.764], [9.734, 1.874, 23.546], [2.638, 0.282, 19.929], [7.98, 8.279, 23.124], [5.553, 7.66, 16.438], [7.985, 4.283, 21.546], [0.984, 1.559, 21.727], [0.976, 9.53, 21.539], [6.28, 0.276, 19.86], [6.233, 9.571, 23.495], [5.998, 8.313, 19.306], [4.486, 9.532, 21.54], [9.735, 4.317, 23.503], [9.845, 6.633, 17.734], [2.73, 1.871, 23.552], [4.464, 5.794, 17.935], [2.278, 4.576, 15.359], [4.476, 4.281, 21.547], [4.48, 3.024, 23.127], [5.931, 3.149, 18.932], [6.231, 4.318, 23.497], [1.083, 9.359, 19.428], [6.288, 6.805, 18.021], [7.819, 4.148, 15.654], [1.08, 5.625, 17.904], [7.979, 6.808, 21.735], [9.732, 0.44, 22.019], [6.23, 1.877, 23.548], [0.981, 8.274, 23.124], [6.23, 0.442, 22.02], [2.733, 7.125, 23.555], [9.73, 9.569, 23.494], [7.982, 1.559, 21.732], [0.931, -0.013, 17.748], [2.727, 5.439, 20.03], [0.983, 3.023, 23.125], [0.981, 4.279, 21.544], [7.591, 0.432, 15.407], [0.804, 8.863, 11.728], [3.621, 1.75, 16.012], [4.327, 1.101, 12.877], [2.818, 7.1, 16.572], [9.31, 0.83, 15.895], [8.091, 7.78, 17.94], [0.467, 0.455, 12.933], [5.921, 6.68, 15.045], [8.829, 1.917, 12.724], [4.316, 6.702, 14.331], [4.102, 3.646, 14.734], [7.843, 5.262, 17.636], [0.36, 9.769, 15.18], [0.738, 3.651, 15.339], [4.329, 0.092, 16.211], [5.949, 4.989, 15.58], [6.285, 5.543, 19.892], [4.321, 0.52, 18.042], [3.475, 3.289, 11.964]]}, "run_times": ["melt and quench of 2 cells with the learned potential PET-MAD, 64 runs (164 atoms): 2,289 to 4,539 s each on 4 vCPUs (AMD EPYC, Intel Xeon).", "r²SCAN relaxation, 128 runs (164 atoms): 127 to 995 s each on 16 vCPUs (AMD EPYC, Intel Xeon).", "HSE06 single point, 4 runs (164 atoms): 463 to 758 s each on 16 vCPUs (AMD EPYC)."]}